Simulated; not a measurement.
{"formula": "Mg7Si4O14(OH)2", "space_group": "C2", "property": "the elastic constants, and the bulk, shear and Young's moduli", "method": {"name": "small strains, starting from the crystal as relaxed in optB88-vdW", "program": "VASP 6.6.1", "run_in": "optB88-vdW", "as_run": ["VASP strained the relaxed crystal, in optB88-vdW."], "by_quantity": ["elastic constant C₁₁, elastic constant C₁₂, elastic constant C₁₃, elastic constant C₃₃, elastic constant C₄₄, elastic constant C₆₆: optB88-vdW; in the model cell's axes, which needn't be the real crystal's"], "in_general": "The cell is strained slightly along each independent direction, its atoms are relaxed, and the elastic constants are read from the stresses, in the ground state's own method and magnetic order. The moduli are Hill's means for a dense polycrystal at 0 K. They say how a perfect crystal gives at first, and nothing of when it yields or breaks. Our DFT code, VASP or ABINIT gives the forces and stresses, and our own scripts fit the constants to them. Outside our DFT code they also relax the atoms, and they correct VASP's stress for its cutoff.", "caveats": ["Real hydrous wadsleyite has its Mg vacancies mostly on one site, at random, with H on the O beside them. This is an ordered model of it."]}, "notes": ["VASP strained the relaxed crystal, in optB88-vdW."], "structure": {"cell": {"a": 10.255, "b": 11.673, "c": 5.701, "beta": 126.44}, "sites": [["Mg", "2a", 0, 0, 0], ["Mg", "2a", 0, 0.2681, 0], ["Mg", "2b", 0, -0.0085, 0.5], ["Mg", "4c", 0.2211, 0.6338, 0.9803], ["Mg", "4c", 0.2274, 0.3778, -0.0521], ["H", "4c", 0.0677, 0.1689, 0.4124], ["Si", "4c", 0.1371, 0.5046, 0.3817], ["Si", "4c", 0.1341, 0.7608, 0.3891], ["O", "4c", 0.0107, 0.3993, 0.252], ["O", "4c", 0.004, 0.8688, 0.2525], ["O", "4c", 0.0181, 0.1284, 0.7677], ["O", "4c", 0.0338, 0.6324, 0.2863], ["O", "4c", 0.249, 0.5065, 0.2588], ["O", "4c", 0.2513, 0.5086, 0.7442], ["O", "4c", 0.2424, 0.7537, 0.2658], ["O", "4c", 0.2477, 0.7593, 0.7508]], "relaxed_in": "optB88-vdW", "starting_structure": "a guess, made by putting two H in place of one Mg in eight in wadsleyite from the Crystallography Open Database"}, "values": {"bulk_modulus_in_GPa": 139, "shear_modulus_in_GPa": 90, "Young's_modulus_in_GPa": 223}, "notes_on_the_results": {"notes": ["Elastic constants in GPa (atoms relaxed under strains of about 1%, x along a and y in the plane of a and b): C₁₁ = 252, C₁₂ = 64.2, C₁₃ = 85.1, C₂₂ = 284, C₂₃ = 70.6, C₃₃ = 275, C₄₄ = 87.3, C₅₅ = 90.3, C₆₆ = 82.8, C₁₅ = −21.7, C₂₅ = 12.8, C₃₅ = −12.2, C₄₆ = 3.1.", "A polycrystal, by Hill's mean: bulk modulus 139 GPa, shear modulus 90.5 GPa, Young's modulus 223 GPa, Poisson's ratio 0.23."]}, "run_times": {"this_calculation": ["The learned potential PET-OMat, finite-difference Hessian to precondition DFT's relaxation, 9 runs (29 atoms): 17 to 39 s each on 4 vCPUs (AMD EPYC), summing to 4.7 min.", "VASP, optB88-vdW relaxation in a fixed cell for the elastic constants, 9 runs (29 atoms, 72 k-points): from 3.9 min (3 steps) to 12 min (4 steps) on 32 vCPUs (AMD EPYC), summing to 65 min.", "Together these used 35 vCPU-hours."]}}